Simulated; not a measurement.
{"formula": "Ni4Pt3", "space_group": "R3", "property": "orbital make-up of the electronic states", "method": {"name": "r²SCAN, with Löwdin's projections of the states", "program": "our DFT code", "known_error": "In our tests on 61 crystals, our DFT code and VASP agreed within 0.05 eV on a centre and 1 point on a share nine times in ten, but another choice of orbitals often changes a share by 10 to 60% of itself, and typically moves a centre by 0.1 eV, or by 0.3 for an early metal's d and 0.7 for a metal's p."}, "notes": ["Our DFT code projects the states on free atoms' orbitals, made orthogonal by Löwdin's method, and our own script averages over energy, so counts and shares are approximate.", "A shell's centre is the mean energy of the middle 80% of its filled states, over all its element's atoms, and its marks are the means around their 10% and 90% points. Its count includes its share of the bonds, so a formally empty shell has one too.", "Energies are from the Fermi level, and states are counted down to −12 eV. A shell may have gaps between its marks, so its centre is a mean and needn't be a level. Weight in a distant band can pull a mark far out, and the centre too.", "Densities of states are of both spins, and are converged to about 5%, except beside narrow peaks and in dips. Those at the Fermi level are averaged over about 0.1 eV, so beside a steep edge they take in its tail.", "The rest of the states lies in shells that aren't named, such as most elements' outer s, or in no orbital, as between the atoms. Most metals' empty p shells aren't projected on, so their neighbours' counts and shares take in part of that weight.", "These states are calculated without spin–orbit coupling, which would split Pt 5d.", "The remaining notes are on the crystal's structure and ground state.", "r²SCAN can give a metal moments that are too large, or that the real one lacks, and can choose the wrong order."], "structure": {"cell": {"a": 6.931, "c": 6.494}, "sites": [["Ni", "3a", 0, 0, 0], ["Ni", "9b", 0.0463, 0.2328, 0.6748], ["Pt", "9b", 0.1426, 0.7227, 0.0058]], "relaxed_in": "r²SCAN", "starting_structure": "a calculated one from the Alexandria database"}, "values": {"filled_shells": {"Ni 3d": {"electrons_per_atom": 8.7, "centre_eV": -2.15, "lower_mark_eV": -4.3, "upper_mark_eV": -0.7}, "Pt 5d": {"electrons_per_atom": 9.0, "centre_eV": -3.86, "lower_mark_eV": -6.2, "upper_mark_eV": -0.9}}, "states_at_the_fermi_level_per_eV_per_atom": 1.13, "mean_states_per_eV_per_atom_in_ranges_from_the_fermi_level": {"−1.5 to 0 eV": 1.56, "−0.3 to 0 eV": 1.0, "0 to 0.3 eV": 1.11, "0 to 1.5 eV": 0.64}, "shares_at_the_fermi_level_percent": {"Ni 3d": 69, "Pt 5d": 24, "the rest": 7}, "states_at_the_fermi_level_per_eV_per_atom_of_its_element": {"Ni 3d": 1.37, "Pt 5d": 0.62}}, "ground_state": {"method": "r²SCAN", "program": "our DFT code", "energy_above_hull_meV_per_atom": 49, "magnetic_order": "ferromagnetic"}, "notes_on_the_results": {"notes": ["Within 1.5 eV of the Fermi level the density of states, per eV and atom and averaged over about 0.1 eV, is highest (2.20) at the lower end of that range. Within 1.5 eV of the Fermi level it is lowest (0.29) at the upper end of that range.", "The remaining notes are on the crystal's structure and ground state.", "Another structure of this formula, one from Alexandria in space group Immm, lies 43 meV per atom below the crystal."]}, "run_times": {"this_property": ["Our DFT code, r²SCAN single point with density of states (7 atoms, 8×8×8 k-mesh, 15×15×15 k-mesh for the density of states, spin-polarised): 1.7 min on 16 vCPUs (AMD EPYC)."]}}